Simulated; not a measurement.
{"formula": "YMnSe3", "space_group": "Pnma", "property": "surface energy and work function", "of": {"face": "(1 0 1)", "termination": "Se, with Y at 0.68 Å beneath it as cut"}, "method": {"name": "r²SCAN on a slab", "program": "dft", "known_error": "In our r²SCAN tests on four faces of Fe and Ni, work functions were 0.25 to 1.0 eV too low, and Fe's mean surface energy matched measurement; other magnets' are untested."}, "notes": ["The slab was started in the crystal's magnetic order, and no other was tried at the face.", "The surface stress is rough: in our test on one face of a metal, it went from 0.8 to 1.9 N/m with the mesh and the thickness.", "The moments are sizes, for each element's outermost atoms, however deep those lie. Each is within a sphere whose radius is about 0.4 of its atom's shortest bond, so a change in that bond at the face changes the value by that alone.", "The cut isn't flat, but goes round some atoms.", "The slab is bare and stoichiometric. A learned potential (PET-OMat) chose its cut and starting positions, from which r²SCAN relaxed it, with its middle held. A reconstruction may have been missed, and no other thickness was tried.", "The remaining notes are on the crystal's structure and ground state.", "Without a U, r²SCAN can turn an insulating sulfide or selenide with moments into a metal, as r²SCAN did GaV₄S₈ in our tests, though most such metals had no gap in HSE06 either.", "r²SCAN can give a metal moments that are too large, or that the real one lacks, and can choose the wrong order."], "caution": "Some of these results are doubtful; see the notes after them.", "values": {"surface_energy_J_per_m2": 0.34, "work_function_eV": 5.64, "tensile_surface_stress_averaged_over_directions_N_per_m": 0.9, "outer_atoms_move_out_from_slab_middle_A": {"Se": 0.24}, "moment_within_spheres_of_topmost_atoms_μB": {"Mn": 4.31}, "their_moment_within_spheres_in_the_crystal_μB": {"Mn": 3.93}}, "structure": {"cell": {"a": 8.08, "b": 3.953, "c": 13.476}, "sites": [["Y", "4c", 0.0971, 0.25, 0.1709], ["Mn", "4c", 0.3415, 0.25, 0.949], ["Se", "4c", 0.1904, 0.25, 0.7857], ["Se", "4c", 0.3499, 0.25, 0.5092], ["Se", "4c", 0.4823, 0.25, 0.117]], "relaxed_in": "r²SCAN", "starting_structure": "a guess, made by putting other elements into a known structure and scaling its cell", "slab": {"atoms": 40, "thickness_A": 13.9, "surface_cell": {"a": 3.95, "b": 15.71, "gamma": 90.0}}}, "ground_state": {"method": "r²SCAN", "program": "dft", "energy_above_hull_meV_per_atom": 91, "magnetic_order": "ferromagnetic"}, "notes_on_the_results": {"notes": ["The atoms of so soft a crystal can stay where the learned potential left them, with forces under the limit, so the outer atoms' moves are unsure.", "The cut breaks 19.3 Y–Se (2.97 to 3.20 Å) bonds per nm², besides 6.4 Se–Se (3.14 Å) contacts, for the two new faces together."]}, "run_times": {"this_property": ["The learned potential PET-OMat, first guess at the structure, which DFT may not use (20 atoms): 10 s on 4 vCPUs (AMD EPYC).", "The learned potential PET-OMat, screening and relaxations of candidate slabs, 3 runs (at most 96 atoms): from 37 s (1 face) to 6.8 min (12 faces) on 16 vCPUs (AMD EPYC), summing to 9.4 min.", "r²SCAN relaxation in a fixed cell, 3 runs (spin-polarised, cell with vacuum): from 73 s (40 atoms, 30 k-points, 6 steps) to 2.2 min (20 atoms, 50 k-points, 6 steps) on 16 vCPUs, summing to 4.7 min.", "r²SCAN single point, 6 runs (spin-polarised): from 42 s (20 atoms, 98 k-points, cell with vacuum) to 4.0 min (20 atoms, 490 k-points) on 16 vCPUs, summing to 13 min.", "Together these used 7.4 vCPU-hours.", "These runs were for 3 cuts of its faces together."]}}